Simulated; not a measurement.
{"formula": "V6Ga5", "space_group": "P6_3/mmc", "property": "surface energy and work function", "of": {"face": "(1 0 -1 0)", "terminations": ["2 V, with 2 Ga at 0.35 Å beneath it as cut", "V2Ga2, with 2 V at 1.14 Å beneath it as cut"]}, "method": {"name": "r²SCAN on a slab", "program": "dft"}, "notes": ["The cut breaks 37.1 V–Ga (2.56 to 2.76 Å), 13.9 Ga–Ga (3.23 to 3.25 Å) and 9.3 V–V (2.82 Å) bonds per nm², for the two new faces together.", "The slab's two sides differ, so its energy and stress are their means, and any pair of numbers is in the order of the terminations.", "The slab is bare and stoichiometric. A learned potential (PET-OMat) chose its cut and starting positions, from which r²SCAN relaxed it, with its middle held.", "The remaining notes are on the crystal's structure and ground state.", "r²SCAN can give a metal moments that are too large, or that the real one lacks, and can choose the wrong order."], "caution": "Some of these results are doubtful; see the notes after them.", "structure": {"cell": {"a": 8.443, "c": 5.105}, "sites": [["V", "6g", 0.5, 0, 0], ["V", "6h", 0.1565, 0.313, 0.25], ["Ga", "2a", 0, 0, 0], ["Ga", "2c", "1/3", "2/3", 0.25], ["Ga", "6h", 0.7964, 0.5928, 0.25]], "relaxed_in": "r²SCAN", "starting_structure": "a calculated one from the Materials Project", "slab": {"atoms": 44, "thickness_A": 14.6, "surface_cell": {"a": 5.11, "b": 8.44, "gamma": 90.0}}}, "values": {"mean_surface_energy_J_per_m2": null, "work_function_eV": null}, "ground_state": {"method": "r²SCAN", "program": "dft", "energy_above_hull_meV_per_atom": 32, "magnetic_order": "ferrimagnetic", "kind_of_order_is_decided_in_this_method": false}, "notes_on_the_results": {"notes": ["The slab, or the cell that it's set against, may not have kept the crystal's state of spins and orbitals. So its figures are unreliable, and none is given as a value.", "The remaining notes are on the crystal's structure and ground state.", "The magnetic order is undecided, since the lowest states are too close to rank with confidence.", "In its magnetic order, a distortion shifts atoms by up to 0.01 Å, which is averaged out in the structure that is given."], "on_the_method": {"known_error": "None applies, since it gives no value."}}, "run_times": {"this_property": ["The learned potential PET-OMat, first guess at the structure, which DFT may not use (22 atoms): 12 s on 4 vCPUs (AMD EPYC).", "The learned potential PET-OMat, screening and relaxations of candidate slabs, 3 runs (at most 96 atoms): from 57 s (1 face) to 4.1 min (7 faces) on 16 vCPUs (AMD EPYC), summing to 7.2 min.", "r²SCAN relaxation in a fixed cell, 5 runs (spin-polarised, cell with vacuum): from 5.6 min (44 atoms, 40 k-points, 8 steps) to 19 min (66 atoms, 25 k-points, 8 steps) on 16 vCPUs (AMD EPYC), summing to 51 min.", "r²SCAN single point, 8 runs (spin-polarised): from 75 s (22 atoms, 637 k-points) to 11 min (66 atoms, 49 k-points, cell with vacuum) on 16 vCPUs (AMD EPYC), summing to 40 min.", "Together these used 26 vCPU-hours.", "These runs were for 5 cuts of its faces together."]}}